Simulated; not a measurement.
{"formula": "In2S5", "space_group": "Cc", "property": "dielectric response", "method": {"name": "r²SCAN perturbation theory for the field, and r²SCAN+rVV10 finite displacements for the vibrations, at 0 K", "program": "dft", "known_error": "In our tests against measurements, in r²SCAN, electronic permittivities of main-group and closed-shell compounds were typically 4% too high (65 crystals), and static ones from 20 to 40 were 16% off (20, mostly measured at room temperature)."}, "notes": ["In our tests on crystals that have gaps under 1.5 eV and no Pb or Bi, the electronic permittivity was up to 40% off.", "The indices and the reflectance, at normal incidence, hold well below the gap and above the vibrations, and the polarisability is by Clausius and Mossotti's relation. A single permittivity is a mean over directions, and the single index and the reflectance follow from the mean electronic permittivity. The principal indices are listed lowest first, and the birefringence is their spread.", "Tensors have x along a and y in the plane of a and b, and a Born tensor is that of the atom at its site's listed position, with a row for each direction of the field. An element's sites are numbered in the structure's order.", "The listed frequencies are harmonic, at Γ and transverse, with each degenerate set given once. Stability away from Γ wasn't calculated.", "The static permittivity is for a cell that keeps its shape, so it leaves out any part from a piezoelectric strain.", "The remaining notes are on the crystal's structure and ground state.", "The gap in r²SCAN+rVV10 is typically 20 to 30% too narrow, by our tests."], "caution": "Some of these results are doubtful; see the notes after them.", "structure": {"cell": {"a": 3.98, "b": 14.93, "c": 11.157, "beta": 94.26}, "sites": [["In", "4a", 0, 0.0127, 0], ["In", "4a", 0.0507, 0.3765, 0.7427], ["S", "4a", 0.0512, 0.0199, 0.2612], ["S", "4a", 0.1035, 0.3167, 0.1374], ["S", "4a", 0.3729, 0.3509, 0.9906], ["S", "4a", 0.4358, 0.2819, 0.2788], ["S", "4a", 0.4979, 0.1122, 1.0104]], "relaxed_in": "r²SCAN+rVV10", "starting_structure": "a guess, made by putting other elements into another crystal's structure, and relaxing or resizing it with learned potentials"}, "values": {"static_permittivity": 21.6, "electronic_permittivity": 6.56, "ionic_permittivity": 15.0, "refractive_index": 2.56, "principal_refractive_indices": [2.462, 2.554, 2.664], "birefringence": 0.202, "reflectance_below_the_gap": 0.192, "electronic_polarisability_Å3_per_formula_unit": 25.6, "static_permittivity_tensor": [[11.0, 0, -1.9], [0, 9.0, 0], [-1.9, 0, 44.8]], "electronic_permittivity_tensor": [[6.06, 0, 0.03], [0, 6.52, 0], [0.03, 0, 7.1]], "born_charges_e": [{"site": "In1", "mean": 3.28, "tensor": [[3.11, 0.06, -0.19], [-0.01, 2.75, 0.96], [-0.2, 0.47, 3.98]]}, {"site": "In2", "mean": 2.95, "tensor": [[3.11, -0.11, 0.23], [0.03, 2.55, -0.88], [0.21, 0.6, 3.18]]}, {"site": "S1", "mean": -2.37, "tensor": [[-2.39, 0.02, 0.14], [-0.01, -1.46, -0.45], [0.34, 0.47, -3.25]]}, {"site": "S2", "mean": 0.41, "tensor": [[0.62, 0, -0.01], [-0.02, -0.41, -0.4], [-0.26, -0.25, 1.01]]}, {"site": "S3", "mean": -1.31, "tensor": [[-1.02, -0.01, -0.22], [-0.22, -1.02, -0.27], [0.14, 0.08, -1.88]]}, {"site": "S4", "mean": -1.03, "tensor": [[-0.97, -0.06, 0.02], [0.1, -0.97, -0.12], [-0.21, 0.34, -1.15]]}, {"site": "S5", "mean": -1.93, "tensor": [[-2.47, -0.03, 0.03], [0.1, -1.43, -0.89], [-0.02, -0.22, -1.89]]}], "infrared_active_frequencies_cm-1": [34, 48, 53, 60, 63, 67, 69, 70, 75, 83, 88, 91, 110, 137, 146, 165, 168, 197, 225, 236, 242, 253, 259, 261, 264, 267, 272, 274, 282, 292, 294, 321, 322, 331, 332, 426, 430, 466, 468], "permittivity_that_each_adds": [4.2, 0.04, 5.41, 1.4, 0.03, 0.08, 0.76, 0.01, 0.02, 0.0, 0.12, 0.06, 0.14, 0.2, 0.0, 0.13, 0.03, 1.12, 0.09, 0.03, 0.0, 0.16, 0.39, 0.02, 0.09, 0.05, 0.06, 0.05, 0.0, 0.11, 0.01, 0.08, 0.03, 0.05, 0.0, 0.04, 0.0, 0.02, 0.0], "other_optical_frequencies_cm-1": [], "highest_polar_longitudinal_frequency_cm-1": 469}, "ground_state": {"method": "r²SCAN+rVV10", "program": "dft", "energy_above_hull_meV_per_atom": 73, "magnetic_order": "none"}, "notes_on_the_results": {"notes": ["The least direct gap is only 1.42 eV in r²SCAN+rVV10, whose gaps are usually too narrow, so the electronic permittivity and the figures that grow with it may be too large. In our tests r²SCAN's ε∞ was 7% above measurement in GaAs, but 29% in Cu₂O, whose band edge has d states.", "Of the 15.0 that the ions add to the mean permittivity, 5.41 comes from the vibration at 53 cm⁻¹ (kinetic energy 59% In and 41% S), 4.20 from that at 34 cm⁻¹ (84% In and 16% S) and 1.40 from that at 60 cm⁻¹ (50% In and 50% S). The polar vibrations' mean frequency, weighted by what each adds and taken over inverse squares, is 49 cm⁻¹.", "The lowest optical vibration's kinetic energy is 84% In and 16% S, and the highest one's 100% S.", "The remaining notes are on the crystal's structure and ground state.", "The crystal's strongest bonds, judged by their lengths, formed layers before its relaxation, and now form a three-dimensional network.", "An estimate puts this formula's other structure higher. It rests on a stored DFT result in the DFT code's r²SCAN, shifted by a fit to the scale of the DFT code's r²SCAN+rVV10. Only the shift depends on a structure that a learned potential relaxed."]}, "run_times": {"this_property": ["r²SCAN+rVV10 finite-difference Γ-point phonons with their ground state, 2 runs (14 atoms): 3.9 min (96 k-points) and 11 min (320 k-points) on 16 vCPUs (AMD EPYC).", "r²SCAN DFPT permittivity and Born charges with their ground state (14 atoms, 96 k-points, further k-points of its own for the field's response): 47 s on 16 vCPUs (AMD EPYC).", "Together these used 4.1 vCPU-hours."]}}